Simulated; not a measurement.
{"formula": "Li4Ra3P4", "space_group": "Immm", "property": "spin–orbit splittings at the band edges", "method": {"name": "r²SCAN with spin–orbit coupling", "program": "dft", "known_error": "In our tests on 11 semiconductors with no atom heavier than tellurium, r²SCAN's split-off energies were typically 5% under the measured ones (in Carrier and Wei, arXiv:cond-mat/0403409), while its gaps are usually too narrow, and its spin splittings have had only one test against measurement (Sakano et al., arXiv:1205.3005)."}, "notes": ["The bands, and so the gap, were made self-consistent with spin–orbit coupling, with no atom moved.", "The crystal has an inversion, which with time reversal keeps every level twofold, so no band's spins are split.", "Coordinates of k are in the reciprocal axes of the conventional cell.", "The remaining notes are on the crystal's structure and ground state.", "Nearly all the compounds of Ra from which the hull is built are copies of like elements' compounds, so a missing competing phase is likelier than usual."], "values": {"r²SCAN_gap_without_the_coupling_eV": 0.66, "r²SCAN_gap_with_the_coupling_eV": 0.66, "valence_top_at": "near k = (0, 0.48, 0)", "conduction_bottom_at": "near k = (0, 0.49, 0.01)", "valence_spin_splitting_meV": 0, "valence_spin_splitting_coefficient_α_eV_Å": 0, "conduction_spin_splitting_meV": 0, "conduction_spin_splitting_coefficient_α_eV_Å": 0}, "structure": {"cell": {"a": 4.669, "b": 7.126, "c": 16.146}, "sites": [["Li", "8l", 0, 0.3076, 0.3143], ["Ra", "2a", 0, 0, 0], ["Ra", "4j", 0.5, 0, 0.3709], ["P", "4h", 0, 0.1588, 0.5], ["P", "4i", 0, 0, 0.2128]], "relaxed_in": "r²SCAN", "starting_structure": "a guess, made by putting other elements into another crystal's structure, with its cell estimated from like compounds, by learned potentials and a fit to DFT's volumes"}, "ground_state": {"method": "r²SCAN", "program": "dft", "energy_above_hull_meV_per_atom": 16, "magnetic_order": "none"}, "notes_on_the_results": {"notes": ["Without the coupling, neither edge is a threefold level that lies clear of the other bands, so no split-off energy is given.", "The remaining notes are on the crystal's structure and ground state.", "At its size, the gap in r²SCAN is typically 20 to 40% too narrow, by our tests, and can be under half the real one."]}, "run_times": {"this_property": ["r²SCAN+SOC single point with band energies (11 atoms, 60 k-points, with a search for the band edges over many further k-points): 2.8 min on 16 vCPUs (Intel Xeon)."]}}